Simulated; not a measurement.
{"formula": "Ca5Sn2Bi", "space_group": "I4/mcm", "property": "magnetic moments under pressure", "method": {"name": "r²SCAN, from cells of slightly less and more volume with the shape and atoms relaxed, at 0 K", "program": "dft", "known_error": "In our tests of r²SCAN on three strongly magnetic metals, the net moment's fall with pressure was within 12% of the measured one in two of them, but three times too small in YFe₂, and in 29 crystals whose d ln m/d ln V was 1 or more, another meta-GGA found no magnetic order in half, and typically differed by a factor of two in the rest."}, "notes": ["The values leave out spin–orbit coupling."], "caution": "The crystal's structure or ground state is in some doubt; see the notes after the results.", "values": {"log_moment_slope_with_log_volume": -0.33, "hydrostatic_bulk_modulus_GPa": 35.0}, "structure": {"cell": {"a": 8.178, "c": 15.223}, "sites": [["Ca", "4c", 0, 0, 0], ["Ca", "16l", 0.1671, 0.6671, 0.1439], ["Sn", "8h", 0.3727, 0.8727, 0], ["Bi", "4a", 0, 0, 0.25]], "relaxed_in": "r²SCAN", "starting_structure": "a calculated one from the Alexandria database"}, "ground_state": {"method": "r²SCAN", "program": "dft", "energy_above_hull_meV_per_atom": 0, "magnetic_order": "ferromagnetic", "kind_of_order_is_decided_in_this_method": false}, "notes_on_the_results": {"notes": ["With 2% less and more volume (steps of 0.02 in ln V), and the shape and atoms relaxed, in the same magnetic order, the pressure changes by +0.73 and −0.67 GPa, which is a bulk modulus of 35.0 GPa. Each 1% of volume changes a by 0.26% and c by 0.48%.", "The integral of the spin density's size, which is 0.12 μB per atom, changes by +0.63% when squeezed and by −0.69% when stretched, so d ln m/d ln V is −0.33. The net moment changes by +0.006 and −0.007 μB per formula unit.", "The remaining notes are on the crystal's structure and ground state.", "The magnetic order is undecided, since a rougher run with opposed spins, which are slight within the atomic spheres, ended near or below parallel spins and wasn't followed up. DFT often gives a metal weak moments that the real one lacks, so this one's may not be real."]}, "run_times": {"this_property": ["r²SCAN relaxation in a fixed cell, 5 runs (16 atoms, 200 k-points, spin-polarised): from 24 s (3 steps) to 36 s (4 steps) on 16 vCPUs, summing to 2.6 min."]}}